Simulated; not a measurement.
{"formula": "Rb2AgAsCl6", "space_group": "Fm-3m", "property": "relaxed structure and formation energy", "method": {"name": "r²SCAN+rVV10", "program": "dft"}, "notes": ["A learned potential took the relaxation's first steps, and DFT finished it. No distortion of lower symmetry was looked for, except any that an order of spins or orbitals brings, so the crystal may be unstable against one.", "The hull is built from a list of measured and predicted phases of these elements, in the same method. Most of those were relaxed by a learned potential and then loosely by DFT, which in a few left the potential's cell as it was.", "In our tests the cohesive energies of 22 transition metals missed by 0.4 eV per atom on average, and a compound carries its elements' errors in proportion.", "The formation energy is relative to bcc Rb, fcc Ag, grey As and Cl₂ molecules.", "Our list of phases has no other structure of this formula, so none was compared.", "The relaxed crystal is itself among the listed phases, one from the Materials Project.", "r²SCAN+rVV10 puts Cu's and Ag's filled d levels too high, so such a compound's gap is typically 1 to 2 eV too narrow, and can close."], "structure": {"cell": {"a": 10.244}, "sites": [["Rb", "8c", 0.25, 0.25, 0.25], ["Ag", "4a", 0, 0, 0], ["As", "4b", 0.5, 0.5, 0.5], ["Cl", "24e", 0.2572, 0, 0]], "relaxed_in": "r²SCAN+rVV10", "before_relaxation": {"source": "a calculated one from the Open Quantum Materials Database", "space_group": "Fm-3m", "cell": {"a": 10.4}, "sites": [["Rb", "8c", 0.25, 0.25, 0.25], ["Ag", "4a", 0, 0, 0], ["As", "4b", 0.5, 0.5, 0.5], ["Cl", "24e", 0.2586, 0, 0]]}}, "values": {"formation_energy_eV_per_atom": -1.445, "energy_above_hull_meV_per_atom": 8, "cohesive_energy_eV_per_atom": 3.02, "band_gap_eV": 1.36, "gap_is_direct": false, "least_direct_gap_eV": 2.56, "density_g_per_cm3": 3.5, "volume_Å3_per_atom": 26.87, "magnetic_order": "none", "dimensions_of_bonding": 3, "is_polar": false, "nearest_neighbours_Å": {"As–Cl": 2.49, "Ag–Cl": 2.63, "Rb–Cl": 3.62}, "neighbours": {"Rb": "12 Cl at 3.62 Å [RbCl₁₂ cuboctahedron]", "Ag": "6 Cl at 2.63 Å [AgCl₆ octahedron]", "As": "6 Cl at 2.49 Å [AsCl₆ octahedron]", "Cl": "1 As at 2.49 Å, 1 Ag at 2.63 Å (As–Cl–Ag 180°) and 4 Rb at 3.62 Å"}, "lowest_mixture_of_other_formulas": [{"formula": "Rb3As2Cl9", "space_group": "P-3m1", "share_of_atoms": 0.7, "formation_energy_eV_per_atom": -1.555, "structure_is_from": "OQMD"}, {"formula": "AgCl", "space_group": "Fm-3m", "share_of_atoms": 0.15, "formation_energy_eV_per_atom": -0.673, "structure_is_from": "the Materials Project"}, {"formula": "Rb2AgCl3", "space_group": "Pnma", "share_of_atoms": 0.15, "formation_energy_eV_per_atom": -1.755, "structure_is_from": "the Materials Project"}], "energy_above_that_mixture_meV_per_atom": 8}, "notes_on_the_results": {"notes": ["Through its 6 Cl, Ag shares corners with 6 As. Through its 6 Cl, As shares corners with 6 Ag. That count leaves out Rb.", "No moments survive from a start with parallel spins.", "The band gap is indirect, from X to L. The least direct gap lies at a point near k = (0.78, 0.44, 0.22). Here k is in the reciprocal axes of the conventional cell."], "on_the_method": {"known_error": "On compounds with a large volume per atom in our tests, it missed measured formation enthalpies by 0.06 eV per atom and volumes by 1.7% on average. Its competing phases and elements may have used any of our builds. Put on one zero, their energies agreed within 0.13 meV per atom in nine of ten, but about one magnetic run in fifty ended in another state."}}, "run_times": {"relaxation_and_ground_state": ["The learned potential PET-MAD, first guess at the structure, which DFT may not use (10 atoms): 14 s on 4 vCPUs (AMD EPYC).", "r²SCAN+rVV10 single point, 2 runs (10 atoms): 12 s (5×5×5 k-mesh) and 20 s (4×4×4 k-mesh, spin-polarised) on 4 vCPUs (Intel Xeon).", "r²SCAN+rVV10 relaxation (10 atoms, 4×4×4 k-mesh, 5 steps): 15 s on 4 vCPUs (Intel Xeon).", "r²SCAN+rVV10 single point with band energies, 2 runs (10 atoms, 4×4×4 k-mesh): 5 s (bands at 14 k-points) and 15 s (bands at 22 k-points) on 4 vCPUs.", "Together these used 5.4 vCPU-minutes."]}}